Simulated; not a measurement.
{"formula": "LiPb2GaCl6", "space_group": "R3", "property": "spin–orbit splittings at the band edges", "method": {"name": "r²SCAN with spin–orbit coupling", "program": "dft", "known_error": "In our tests on 11 semiconductors with no atom heavier than tellurium, r²SCAN's split-off energies were typically 5% under the measured ones (in Carrier and Wei, arXiv:cond-mat/0403409), while its gaps are usually too narrow, and its spin splittings have had only one test against measurement (Sakano et al., arXiv:1205.3005)."}, "notes": ["The bands, and so the gap, were made self-consistent with spin–orbit coupling, with no atom moved.", "Coordinates of k are in the reciprocal axes of the conventional cell.", "The remaining notes are on the crystal's structure and ground state.", "Without spin–orbit coupling, the gap in r²SCAN+rVV10 of a halide of Tl or Pb is typically about 10% too narrow.", "With spin–orbit coupling a gap in r²SCAN+rVV10 is usually too narrow, so it needn't be nearer the real one than the gap without."], "structure": {"cell": {"a": 7.092, "c": 19.123}, "sites": [["Li", "3a", 0, 0, 0], ["Pb", "3a", 0, 0, 0.1989], ["Pb", "3a", 0, 0, 0.6886], ["Ga", "3a", 0, 0, 0.4912], ["Cl", "9b", 0.0065, 0.7156, 0.0906], ["Cl", "9b", 0.0398, 0.3478, 0.5995]], "relaxed_in": "r²SCAN+rVV10", "starting_structure": "a calculated one from the Alexandria database"}, "values": {"r²SCAN_gap_without_the_coupling_eV": 3.24, "r²SCAN_gap_with_the_coupling_eV": 2.34, "valence_top_at": "zone-boundary point k = (0, 0, 1.5)", "conduction_bottom_at": "near k = (0.1, 0.04, 0.03)", "valence_spin_splitting_meV": 0, "valence_spin_splitting_coefficient_α_eV_Å": "under 0.05", "conduction_spin_splitting_meV": 230, "conduction_spin_splitting_coefficient_α_eV_Å": 1.0}, "ground_state": {"method": "r²SCAN+rVV10", "program": "dft", "energy_above_hull_meV_per_atom": 118, "magnetic_order": "none"}, "notes_on_the_results": {"notes": ["Without the coupling, the conduction edge at Γ has three levels within 262 meV. With it, the second pair of levels there lies 825 meV higher than the first, and the third 1.58 eV higher. The closest fit to one threefold level has a split-off energy of 1.19 eV. That doesn't count as a value, since the fit misses one of the levels by 297 meV.", "Without the coupling, the valence edge isn't a threefold level that lies clear of the other bands, so it gets no split-off energy.", "Spins at the valence edge: the band's two branches lie within 1 meV of each other. Near the zone-boundary point k = (0, 0, 1.5) they have no splitting that is linear in k, or one with a coefficient under 0.05 eV Å. The fit gives about 0.011, which is too small to be resolved here.", "Spins at the conduction edge: the band's two branches lie 232 meV apart. The edge lies 0.127 Å⁻¹ from Γ, where time reversal makes them meet, and 63 meV lower than the band there. Near Γ they part by 2αk, with a linear coefficient α of 1.03 eV Å across [0 0 1] and 0.53 along it. The spins mix Rashba's pattern with a radial one. Their component along any one axis makes up at most 37% of their squared length, with each direction of k weighted by its splitting squared. Rashba's pattern makes up 69% of the spins' squared length, with the same weights."]}, "run_times": {"this_property": ["r²SCAN single point, 2 runs (10 atoms): 9 s (50 k-points) and 22 s (162 k-points) on 4 vCPUs (Intel Xeon).", "r²SCAN single point with band energies, 2 runs (10 atoms, 50 k-points): 20 s (bands at 29 k-points) and 24 s (bands at 40 k-points) on 4 vCPUs (Intel Xeon).", "r²SCAN+SOC single point with band energies (10 atoms, 50 k-points, with a search for the band edges over many further k-points): 23 s on 16 vCPUs (Intel Xeon).", "Together these used 11 vCPU-minutes."]}}